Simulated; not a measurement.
{"formula": "Ba6IrP2Br3", "space_group": "C2/m", "property": "orbital make-up of the electronic states", "method": {"name": "r²SCAN+rVV10, with Löwdin's projections of the states", "program": "our DFT code", "known_error": "In our tests on 61 crystals, our DFT code and VASP agreed within 0.05 eV on a centre and 1 point on a share nine times in ten, but another choice of orbitals often changes a share by 10 to 60% of itself, and typically moves a centre by 0.1 eV, or by 0.3 for an early metal's d and 0.7 for a metal's p."}, "notes": ["Our DFT code projects the states on free atoms' orbitals, made orthogonal by Löwdin's method, and our own script averages over energy, so counts and shares are approximate.", "A shell's centre is the mean energy of the middle 80% of its filled states, over all its element's atoms, and its marks are the means around their 10% and 90% points. Its count includes its share of the bonds, so a formally empty shell has one too.", "Energies are from the valence-band top, and states are counted down to −12 eV, or −17 for Ba 5p, P 3p and Br 4p. A shell may have gaps between its marks, so its centre is a mean and needn't be a level. Weight in a distant band can pull a mark far out, and the centre too.", "The shares of the highest filled and the lowest empty state are means over any states that are degenerate with them. Those within 0.3 eV can differ, since a flatter band nearby can outweigh that state.", "The rest of the states lies in shells that aren't named, such as most elements' outer s, or in no orbital, as between the atoms. Most metals' empty p shells aren't projected on, so their neighbours' counts and shares take in part of that weight.", "The empty d shell of Ba is projected on for the shares, and not for the counts.", "The d shell of Ba is wide enough to take in part of the neighbours' states, so its weight in the filled states can be too high.", "These states are calculated without spin–orbit coupling, which would split Ba 5p, Br 4p and Ir 5d.", "The remaining notes are on the crystal's structure and ground state.", "In our tests on compounds of Rh, Ir, Pd, Pt or Au with oxygen or a halogen, the gap in r²SCAN+rVV10 was typically 30 to 50% narrower than HSE06's, which may itself be too wide."], "structure": {"cell": {"a": 7.955, "b": 13.778, "c": 8.254, "beta": 108.76}, "sites": [["Ba", "4i", 0.2528, 0, 0.789], ["Ba", "8j", 0.2321, 0.1617, 0.2112], ["Ir", "2a", 0, 0, 0], ["P", "4g", 0, 0.3335, 0], ["Br", "2d", 0, 0.5, 0.5], ["Br", "4h", 0, 0.1686, 0.5]], "relaxed_in": "r²SCAN+rVV10", "starting_structure": "a calculated one from the Alexandria database"}, "values": {"filled_shells": {"Ba 5p": {"electrons_per_atom": 6.0, "centre_eV": -12.67, "lower_mark_eV": -13.0, "upper_mark_eV": -12.4}, "Ir 5d": {"electrons_per_atom": 9.0, "centre_eV": -0.65, "lower_mark_eV": -0.9, "upper_mark_eV": -0.4}, "P 3p": {"electrons_per_atom": 5.0, "centre_eV": -0.32, "lower_mark_eV": -1.1, "upper_mark_eV": -0.1}, "Br 4p": {"electrons_per_atom": 5.8, "centre_eV": -4.01, "lower_mark_eV": -4.3, "upper_mark_eV": -3.7}}, "shares_within_0.3_eV_of_the_valence_band_top_percent": {"P 3p": 67, "Ba 5d": 24, "Ir 5d": 3, "Br 4p": 1, "the rest": 6}, "shares_within_0.3_eV_of_the_conduction_band_bottom_percent": {"Ba 5d": 75, "P 3p": 4, "Ir 5d": 2, "Br 4p": 1, "the rest": 18}, "shares_of_the_highest_filled_state_percent": {"P 3p": 70, "Ba 5d": 25, "Br 4p": 2, "Ir 5d": 1, "the rest": 3}, "shares_of_the_lowest_empty_state_percent": {"Ba 5d": 81, "P 3p": 3, "the rest": 16}}, "ground_state": {"method": "r²SCAN+rVV10", "program": "our DFT code", "energy_above_hull_meV_per_atom": 1, "magnetic_order": "none"}, "notes_on_the_results": {"notes": ["The highest energy at which Ba 5p holds most of the states is −12.37 eV, and the next band begins 4.70 eV above that."]}, "run_times": {"this_property": ["Our DFT code, r²SCAN+rVV10 single point with density of states, 2 runs (12 atoms, 4×4×4 k-mesh, 567-point k-mesh for the density of states): 70 to 82 s each on 16 vCPUs (Intel Xeon).", "Of these, the runs added for the analysis of the shells (methods run: r²SCAN+rVV10) used 19 vCPU-minutes.", "Of these, the runs added for the analysis of the band edges (methods run: r²SCAN+rVV10) used 22 vCPU-minutes.", "A calculation may also rest on runs that weren't added for it."]}}